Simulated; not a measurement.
{"formula": "CaLa6Se8", "space_group": "Fm-3m", "property": "band gap", "method": {"name": "HSE06, without phonons or spin–orbit coupling", "program": "dft", "known_error": "In our tests HSE06 closed several narrow gaps, of up to 0.3 eV, and an optical one of 0.75 eV. A zero can also be false where the real crystal has a lower symmetry."}, "notes": ["The calculation keeps the crystal's symmetry, so it could miss a gap that needs orbitals or charges to order, or atoms to pair."], "values": {"band_gap_eV": 0.0}, "structure": {"cell": {"a": 12.104}, "sites": [["Ca", "4a", 0, 0, 0], ["La", "24d", 0, 0.25, 0.25], ["Se", "8c", 0.25, 0.25, 0.25], ["Se", "24e", 0.2452, 0, 0]], "relaxed_in": "r²SCAN+rVV10", "starting_structure": "a guess, made by putting other elements into a known structure and scaling its cell"}, "ground_state": {"method": "r²SCAN+rVV10", "program": "dft", "energy_above_hull_meV_per_atom": 21, "band_gap_eV": 0.0, "magnetic_order": "none"}, "run_times": {"this_property": ["HSE06 single point with band energies (15 atoms, 4×4×4 k-mesh, bands at 4 k-points): 91 s on 16 vCPUs (Intel Xeon)."]}}